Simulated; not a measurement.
{"formula": "BaAu6Zn12", "space_group": "R-3m", "property": "Mössbauer parameters", "of": {"nucleus": "197Au"}, "method": {"name": "r²SCAN", "program": "dft", "known_error": "Those of linear gold(I) were 11 to 38% too small, and those of square-planar gold(III) up to 1.9 mm/s off, most of all where the measured one is near zero."}, "notes": ["Spin–orbit coupling is left out, which can move the gradients at and beside Au. In our tests it moved some heavy elements' by next to nothing, and Bi's in Bi₂Se₃ by over half.", "Where the asymmetry is near 1, the signs and Vzz's axis say little.", "The line was fitted to shifts from −1.47 to +2.45 mm/s, so one outside that range may be further off."], "values": {"sites": {"Au": {"isomer_shift_mm_per_s": null, "quadrupole_splitting_mm_per_s": -0.97, "Vzz_1e21_V_per_m2": -8.27, "asymmetry": 0.82, "Vzz_axis": "at 64° to its shortest bond (to Zn)"}}}, "structure": {"cell": {"a": 11.46, "c": 9.061}, "sites": [["Ba", "3a", 0, 0, 0], ["Au", "18h", 0.1398, 0.8602, 0.5861], ["Zn", "18g", 0.3887, 0, 0.5], ["Zn", "18h", 0.0955, 0.9045, 0.309]], "relaxed_in": "r²SCAN", "starting_structure": "a calculated one from the Alexandria database"}, "ground_state": {"method": "r²SCAN", "program": "dft", "energy_above_hull_meV_per_atom": 45, "magnetic_order": "none"}, "notes_on_the_results": {"notes": ["The parameters are for atoms at rest. Velocities are for the γ ray of 77.3 keV. The splitting has the sign of eQVzz, for the ground level's tabulated quadrupole moment Q of +547 mb (Stone, IAEA, INDC(NDS)-0833, 2021).", "At Au the isomer shift comes out as +3.51 mm/s.", "By Löwdin's projections in the DFT code, Au's d orbitals hold 9.77 electrons, and dxy + dx²−y² − (dxz + dyz)/2 − dz² is +0.02, with z along the axis of Vzz. These counts move charge from anions to cations, so they compare only between sites with like neighbours, and to about 0.03 electron. A positive imbalance makes Vzz more positive, but uneven p orbitals, which aren't counted, often outweigh it.", "The isomer shift is against a source in Pt, from the density at the nucleus by a straight line that is fitted to the measured shifts of 12 sites. It misses those by nearly a fifth of their range, so the shift isn't given as a value."]}, "run_times": {"this_property": ["r²SCAN single point with electric field gradients (19 atoms, 9×9×9 k-mesh): 78 s on 4 vCPUs (Intel Xeon).", "r²SCAN single point with electric field gradients on a coarser k-mesh as a check (19 atoms, 7×7×7 k-mesh): 86 s on 4 vCPUs (Intel Xeon).", "r²SCAN single point (19 atoms, 7×7×7 k-mesh): 28 s on 16 vCPUs (Intel Xeon).", "Together these used 18 vCPU-minutes."]}}